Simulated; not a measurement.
{"title": "Co-reactant's ligand exchange, on amorphous SiO₂ with 4.1 OH per nm²: first WF₆ binds at O–H and loses F as HF; then the grafted group loses F as HF to another O–H; and in this step H₂O replaces the grafted group's F with OH, releasing HF", "sort": "co-reactant's ligand exchange", "process": "Steps of this sort occur in a co-reactant's half-cycle of atomic layer deposition. These molecules and this surface are one of many combinations that were calculated for comparison, and need not be a working process.", "equation": "(O)₂WF₄* + H₂O → (O)₂WF₃(OH)* + HF", "notation": "A star marks what is bound to the surface. The atoms before a grafted atom count the surface's hydrogens that its ligands have taken, and it may be bonded to more.", "surface": "amorphous SiO₂ with 4.1 OH per nm², carrying the product of O–H* + WF₆ → O–WF₅* + HF, and then of O–H* + O–WF₅* → (O)₂WF₄* + HF. Its W atom is bonded to two O of the face's own", "molecules": ["WF₆, tungsten hexafluoride", "H₂O, water", "HF, hydrogen fluoride"], "method": {"slab": "The slab was cut from a glass that the learned potential PET-MAD-S 1.6 quenched from the melt, and that r²SCAN+rVV10 relaxed to zero stress. Its lower part is held, and the cut bonds there are capped with H or OH. That potential chose which silanols to condense, and annealed the top, and r²SCAN+rVV10 then chose among several forms. This is one patch of 1.5 nm² of one glass, whose sites differ from each other and from other patches'. It has strained small rings, and hollows about 5 Å deep. The first exchange was kept to silanols with another Si's within 3.2 Å, so that a second is in reach. For this record DFT relaxed all but the 34 held atoms of the slab's 104 (WSi₂₉H₁₀O₆₀F₄), in a periodic cell of 12.05 by 12.04 Å at 91° (1.45 nm²) that is 25 Å high. Any DFT that went into making the slab beforehand, as for its lattice constants, was done in our DFT code, another plane-wave PAW code.", "dft": "Plane-wave PAW DFT in VASP 6.6.1, with a cutoff of 500 eV, the Γ point alone, Gaussian smearing of 0.01 eV and a dipole correction. Each gas is one molecule in a box, at the same cutoff. The PAW datasets are VASP's F_GW_new, H_GW, O_GW_new, Si and W_sv_GW, whose projectors are applied in real space on slabs. Structures were converged on r²SCAN+rVV10's own forces, to 0.03 eV/Å unless a doubt says otherwise, by our optimiser, in which a learned potential only chooses the next point. Each energy is then a single point from a fresh start, with its total moment held at a whole number. Where a closed shell on a slab had orbitals that polarise easily, or a narrow gap, a start with opposed moments was tried too, and a triplet if that won, if the gap was narrow or, in r²SCAN+rVV10, if one atom had filled and empty levels close together. A molecule with a small gap was tried at other total moments. Other methods began from r²SCAN+rVV10's moments, and on a slab kept an open shell's total. The lowest state is given, and that search can miss a lower one. The values in HSE06-D3(BJ), rev-vdW-DF2 and RPBE are such single points on r²SCAN+rVV10's structures, and not those methods' own minima or saddles. RPBE has no dispersion term, so can put a state that dispersion binds, as it does a large adsorbed molecule, far too high. Short launches in RPBE start each run, seed its spins, and print the charges of r²SCAN+rVV10's orbitals, which they then hold still. Their energies and forces, of which VASP can warn, aren't used.", "search": "Paths were searched with the potential PET-MAD (PET-MAD-S 1.6, learned from r²SCAN without spin), with D3(BJ) added. From 8 choices of reacting atoms it relaxed 248 poses with the bonds half made, tried to climb from 33 of them to saddles, and drove the bonds from 20 other starts, and found 37 paths, repeats included. The choices were of these sorts: at the grafted W, with the molecule's hydrogen going straight to the F; at the grafted W, with the molecule's proton passed on by an OH bonded to one Si. A second learned potential made 161 further searches for saddles and relaxed 200 poses of the adsorbed gas. 9 of the lowest paths were then tried in DFT. The record gives one that runs downhill from the gas if there is one, and otherwise the lowest, preferring those without side reactions. Each saddle has a negative curvature in DFT, and was followed down on both sides. A lower path, or another reaction altogether, may exist. Any barrier between the gas and the path's start wasn't searched for in DFT.", "clusters": "A value “on a cluster” is the slab's in HSE06-D3(BJ), plus the named method's less HSE06-D3(BJ)'s on H4F4O3W, which is cut from each structure around the reacting atoms, with H on its 2 cut bonds. A gas is its own cluster. Those runs are PySCF's, all-electron and scalar-relativistic (X2C), with density fitting and no counterpoise correction. The functionals are in x2c-TZVPPall with added diffuse functions, and the VV10 and rVV10 terms are evaluated on densities that were converged without them. Whatever the cluster leaves out, such as most of a molecule's binding by dispersion, stays the hybrid's. As a test of the cut, the change from r²SCAN+rVV10 to HSE06-D3(BJ) in the barrier differs by 0.04 eV between cluster and slab, or 4% of that value. In six other cases, ωB97M-V's values on a cluster lay a mean 0.07 eV (6%) from its values on the whole slab in our DFT code, mostly binding more, and 0.19 eV (25%) for one adsorption.", "zero_point_terms": "They are harmonic, from the vibrations of 10 atoms at and around the reacting bonds, with all the others held. Each is for r²SCAN+rVV10's own states, and needn't suit a method whose value is between others. DFT's are from central differences of 0.03 Å, which soften the turning of an X–H, so that a free H₂'s or HF's reads up to about 200i cm⁻¹. "}, "known_errors": ["This sort of step missed our check against measurements. Against 4 measured apparent activation energies, of silanes with silica's OH and of water with Al–CH₃, with zero-point terms added, r²SCAN+rVV10 was off by 0.27 eV on average (31% of their mean size), and too low in 2. On the same structures the error was 0.26 eV (30%) in HSE06-D3(BJ), 0.28 eV (33%) in rev-vdW-DF2, 0.48 eV (56%) in RPBE. Of 5 differences over 0.3 eV between those cases, r²SCAN+rVV10 had the right sign in 3, and was off by 0.45 eV (55%) on average. One reference was measured in supercritical CO₂, and one is our slope through two measured rates. No barrier of a metal precursor, or on a nitride, was checked. As a rough test of energies, one molecule's ligand exchanges in r²SCAN+rVV10 released this share of a whole cycle's measured heat, which includes the film's condensation: 72% for Al₂O₃. These checks, and any counts of repeated searches, are from calculations in our DFT code, another code. On our DFT code's structures for 81 cases, VASP's barriers and energies differed from that code's by a mean 0.016 eV in r²SCAN+rVV10 (1.4% of their mean size), by 0.009 eV or less in HSE06-D3(BJ) and RPBE (under 1%), and by 0.031 eV in rev-vdW-DF2 (3%). In the 38 quickest of 64 cases that were repeated whole, r²SCAN+rVV10's values differed by a median 0.013 eV (1%). But three of those searches ended with another path or site, and had values up to fourfold, or 1.5 eV, apart.", "In 97 random steps of this kind, searched with one potential, a second search with twice the tries found a path more than 0.1 eV lower, or one with no barrier, in 16, where barriers averaged 0.9 eV. Three slower ones hadn't ended, and neither search can find a mechanism that wasn't among its routes.", "In our DFT code, a finer k-mesh moved barriers and reaction energies by under 0.01 eV on average (under 1%), and by 0.17 eV at most.", "Energies are electronic ones, extrapolated to no smearing, with no zero-point, thermal or entropy terms and no spin–orbit coupling. They hold for this slab and coverage, and the slab's size wasn't varied for this case."], "reacting_bonds": {"site_and_mechanism": "at the grafted W, with the molecule's hydrogen going straight to the F", "bonds_to_form": ["H106–F104", "W100–O105"], "bonds_to_break": ["O105–H106"], "bonds_free_to_break_or_stay": ["W100–F104"]}, "outcome": "One saddle was found on the path.", "values": [{"quantity": "barrier", "definition": "The energy of the saddle less that of the adsorbed complex. The path itself starts 0.27 eV above the latter, and no barrier between those two was calculated.", "eV": {"r²SCAN+rVV10": 1.09, "HSE06-D3(BJ)": 1.2, "rev-vdW-DF2": 1.12, "RPBE": 1.31, "ωB97M-V on a cluster": 1.2}, "agreement": "The slab's 3 methods with dispersion span 0.11 eV, or 10% of r²SCAN+rVV10's value.", "zero_point_term_to_add_eV": {"r²SCAN+rVV10": -0.08}}, {"quantity": "saddle's energy from the gas", "definition": "The energy of the saddle less that of the reactants apart. It's negative where the saddle lies below the gas's level.", "eV": {"r²SCAN+rVV10": 0.49, "HSE06-D3(BJ)": 0.66, "rev-vdW-DF2": 0.54, "RPBE": 1.16, "ωB97M-V on a cluster": 0.66}, "agreement": "The slab's 3 methods with dispersion agree on the sign, and span 0.17 eV, or 35% of r²SCAN+rVV10's value. RPBE, without dispersion, has the same sign as r²SCAN+rVV10.", "zero_point_term_to_add_eV": {"r²SCAN+rVV10": 0.01}}, {"quantity": "reverse barrier", "definition": "The energy of the saddle less that of the path's end.", "eV": {"r²SCAN+rVV10": 0.87, "HSE06-D3(BJ)": 0.99, "rev-vdW-DF2": 0.9, "RPBE": 1.03, "ωB97M-V on a cluster": 0.95}, "agreement": "The slab's 3 methods with dispersion span 0.12 eV, or 14% of r²SCAN+rVV10's value.", "zero_point_term_to_add_eV": {"r²SCAN+rVV10": -0.06}}, {"quantity": "adsorption energy", "definition": "The energy of the adsorbed complex less that of the reactants apart. It's negative where the gas binds, before it reacts. Only places near the reacting sites were searched.", "eV": {"r²SCAN+rVV10": -0.61, "HSE06-D3(BJ)": -0.54, "rev-vdW-DF2": -0.58, "RPBE": -0.15, "ωB97M-V on a cluster": -0.54}, "agreement": "The slab's 3 methods with dispersion agree on the sign, and span 0.07 eV, or 11% of r²SCAN+rVV10's value. RPBE, without dispersion, has the same sign as r²SCAN+rVV10.", "zero_point_term_to_add_eV": {"r²SCAN+rVV10": 0.09}}, {"quantity": "reaction energy", "definition": "The energy of the products apart less that of the reactants apart. It's negative where the step releases energy. The surface after was relaxed from this path's end, and may not be in its lowest form.", "eV": {"r²SCAN+rVV10": 0.05, "HSE06-D3(BJ)": 0.03, "rev-vdW-DF2": 0.03, "RPBE": 0.25, "ωB97M-V on a cluster": 0.05}, "agreement": "The slab's 3 methods with dispersion agree on the sign, and span 0.02 eV. RPBE, without dispersion, has the same sign as r²SCAN+rVV10.", "zero_point_term_to_add_eV": {"r²SCAN+rVV10": -0.01}}, {"quantity": "reaction energy before anything leaves", "definition": "The energy of the path's end less that of the reactants apart.", "eV": {"r²SCAN+rVV10": -0.39, "HSE06-D3(BJ)": -0.33, "rev-vdW-DF2": -0.36, "RPBE": 0.13, "ωB97M-V on a cluster": -0.28}, "agreement": "The slab's 3 methods with dispersion agree on the sign, and span 0.06 eV, or 15% of r²SCAN+rVV10's value. RPBE, without dispersion, has the opposite sign to r²SCAN+rVV10.", "zero_point_term_to_add_eV": {"r²SCAN+rVV10": 0.07}}, {"quantity": "desorption energy of what leaves", "definition": "The energy of the products apart less that of the path's end. It includes the surface's relaxation afterwards, and no barrier to it was searched for.", "eV": {"r²SCAN+rVV10": 0.44, "HSE06-D3(BJ)": 0.36, "rev-vdW-DF2": 0.39, "RPBE": 0.12, "ωB97M-V on a cluster": 0.33}, "agreement": "The slab's 3 methods with dispersion agree on the sign, and span 0.08 eV, or 18% of r²SCAN+rVV10's value. RPBE, without dispersion, has the same sign as r²SCAN+rVV10.", "zero_point_term_to_add_eV": {"r²SCAN+rVV10": -0.08}}], "rate_constants": {"about": "log₁₀ of rates in s⁻¹ over one saddle at one site, by harmonic transition-state theory. Each takes its method's energies, and r²SCAN+rVV10's quantum vibrations of the atoms that the zero-point terms cover, with those under 50 cm⁻¹ raised to that. The spread is that of the methods with dispersion. It isn't the whole error, since tunnelling, other paths, anharmonic motion and the other atoms' entropy are left out. None is given where a barrier is too low for the theory, or from a molecule that the method binds by under 3kT. They haven't been checked against measurements, and aren't rates of growth or etching.", "tables": [{"of": "From the gas over the saddle. It's for a free site and an ideal gas at 1 Torr, and holds while adsorbed molecules mostly desorb again. None is given where they would mostly fill the site.", "rates": [{"celsius": 100, "log10_per_second": {"r²SCAN+rVV10": -4.9, "HSE06-D3(BJ)": -7.4, "rev-vdW-DF2": -5.7, "RPBE": -14.0, "ωB97M-V on a cluster": -7.4}, "spread_in_decades": 2.5}, {"celsius": 200, "log10_per_second": {"r²SCAN+rVV10": -3.7, "HSE06-D3(BJ)": -5.6, "rev-vdW-DF2": -4.3, "RPBE": -10.9, "ωB97M-V on a cluster": -5.6}, "spread_in_decades": 1.9}, {"celsius": 300, "log10_per_second": {"r²SCAN+rVV10": -2.9, "HSE06-D3(BJ)": -4.4, "rev-vdW-DF2": -3.4, "RPBE": -8.8, "ωB97M-V on a cluster": -4.4}, "spread_in_decades": 1.5}, {"celsius": 400, "log10_per_second": {"r²SCAN+rVV10": -2.3, "HSE06-D3(BJ)": -3.6, "rev-vdW-DF2": -2.7, "RPBE": -7.3, "ωB97M-V on a cluster": -3.6}, "spread_in_decades": 1.3}]}, {"of": "From the adsorbed complex over the saddle. The molecule can desorb instead, so this doesn't rank gases by how readily they react.", "rates": [{"celsius": 100, "log10_per_second": {"r²SCAN+rVV10": -2.2, "HSE06-D3(BJ)": -3.7, "rev-vdW-DF2": -2.5, "RPBE": null, "ωB97M-V on a cluster": -3.7}, "spread_in_decades": 1.5}, {"celsius": 200, "log10_per_second": {"r²SCAN+rVV10": 0.6, "HSE06-D3(BJ)": -0.7, "rev-vdW-DF2": 0.3, "RPBE": null, "ωB97M-V on a cluster": -0.6}, "spread_in_decades": 1.3}, {"celsius": 300, "log10_per_second": {"r²SCAN+rVV10": 2.3, "HSE06-D3(BJ)": 1.3, "rev-vdW-DF2": 2.1, "RPBE": null, "ωB97M-V on a cluster": 1.3}, "spread_in_decades": 1.0}, {"celsius": 400, "log10_per_second": {"r²SCAN+rVV10": 3.6, "HSE06-D3(BJ)": 2.7, "rev-vdW-DF2": 3.4, "RPBE": null, "ωB97M-V on a cluster": 2.7}, "spread_in_decades": 0.9}]}, {"of": "Backwards from the path's end over the saddle. The molecule can desorb instead, so this doesn't rank gases by how readily they react.", "rates": [{"celsius": 100, "log10_per_second": {"r²SCAN+rVV10": 1.1, "HSE06-D3(BJ)": -0.5, "rev-vdW-DF2": 0.7, "RPBE": null, "ωB97M-V on a cluster": 0.1}, "spread_in_decades": 1.6}, {"celsius": 200, "log10_per_second": {"r²SCAN+rVV10": 3.4, "HSE06-D3(BJ)": 2.1, "rev-vdW-DF2": 3.1, "RPBE": null, "ωB97M-V on a cluster": 2.6}, "spread_in_decades": 1.3}, {"celsius": 300, "log10_per_second": {"r²SCAN+rVV10": 4.9, "HSE06-D3(BJ)": 3.8, "rev-vdW-DF2": 4.6, "RPBE": null, "ωB97M-V on a cluster": 4.2}, "spread_in_decades": 1.1}, {"celsius": 400, "log10_per_second": {"r²SCAN+rVV10": 5.9, "HSE06-D3(BJ)": 5.0, "rev-vdW-DF2": 5.7, "RPBE": null, "ωB97M-V on a cluster": 5.4}, "spread_in_decades": 0.9}]}]}, "notes": ["A separate search over sites and conformers found no product of this equation alone that lies more than 0.05 eV below this path's.", "HSE06-D3(BJ)'s exact exchange is on VASP's coarser grid (PRECFOCK = Fast). "], "states": {"about": "All of these are r²SCAN+rVV10's, unless a key names another method. An atom's number is its place in the cell, and a bonded neighbour is any atom within about 1.3 times the sum of the covalent radii, which at a saddle can be a mere contact. Energies count from the surface before the step, with any arriving gas far away. An imaginary wavenumber is from DFT's curvature along a direction that the optimiser's model gave, so its size is roughly a lower limit. Stiff vibrations are the harmonic ones above 1300 cm⁻¹, of the atoms around the reacting bonds alone. A slab's gap and edges are those of the whole thin slab at its k-points, surface states and underside included, so they aren't the material's own. Where a molecule has no bound empty level, its LUMO is a state of its box. The dipole is the whole cell's, and is positive where its positive end is on top. Bader's charges are from VASP's smooth valence density, in basins that critic2 found, and in tests lay up to 0.23 e from those of our DFT code (about 6% of Si's, and 10% of H's). ", "in_order": [{"state": "the surface before the step", "is": "a minimum", "lengths_Å": {"W100–F104": 1.84}, "bonded_neighbours_Å": {"W100": "F102 1.84, F104 1.84, F101 1.87, F103 1.89, O99 1.87, O92 1.88", "F104": "W100 1.84"}, "bader_charges_e": {"W100": 3.33, "F104": -0.58}, "gap_eV": {"r²SCAN+rVV10": 3.46, "HSE06-D3(BJ)": 4.68}, "band_edges_from_the_vacuum_eV": {"r²SCAN+rVV10": {"highest_filled": -8.41, "lowest_empty": -4.95}, "HSE06-D3(BJ)": {"highest_filled": -9.35, "lowest_empty": -4.67}}, "dipole_e_Å": -0.66}, {"state": "the arriving gas", "is": "a molecule of H₂O", "lengths_Å": {"O105–H106": 0.96}, "stiff_vibrations_per_cm": [1629, 3778, 3882], "bonded_neighbours_Å": {"O105": "H106 0.96, H107 0.96", "H106": "O105 0.96"}, "bader_charges_e": {"O105": -1.25, "H106": 0.62}, "homo_lumo_gap_eV": {"r²SCAN+rVV10": 7.19, "HSE06-D3(BJ)": 7.95}}, {"state": "the adsorbed complex", "is": "a minimum off the path, the lowest that was found with the gas whole, which may lie at another site", "energy_eV": -0.61, "lengths_Å": {"O105–H106": 0.97, "O105–H96": 1.77, "H106–O63": 2.11}, "stiff_vibrations_per_cm": [1629, 3681, 3773], "bonded_neighbours_Å": {"O63": "Si48 1.63, Si74 1.66", "H96": "O95 0.99", "O105": "H107 0.97, H106 0.97", "H106": "O105 0.97"}, "bader_charges_e": {"O63": -1.62, "H96": 0.69, "O105": -1.28, "H106": 0.65, "sum over the atoms from the gas": 0.02}, "gap_eV": {"r²SCAN+rVV10": 3.57, "HSE06-D3(BJ)": 4.78}, "dipole_e_Å": -0.94}, {"state": "the path's start", "is": "a minimum", "energy_eV": -0.34, "lengths_Å": {"H106–F104": 2.09, "W100–O105": 2.18, "O105–H106": 0.96, "W100–F104": 1.89}}, {"state": "the saddle", "is": "a saddle", "energy_eV": 0.49, "lengths_Å": {"H106–F104": 1.12, "W100–O105": 1.98, "O105–H106": 1.22, "W100–F104": 2.21}, "angles_deg": {"O105–H106–F104": 133, "W100–F104–H106": 79, "H106–O105–W100": 87, "F104–W100–O105": 61}, "imaginary_wavenumber_per_cm": 618, "stiff_vibrations_per_cm": [1876, 2986], "bonded_neighbours_Å": {"W100": "F102 1.84, F101 1.88, F103 1.94, F104 2.21, O99 1.88, O92 1.92, O105 1.98", "F104": "H106 1.12, W100 2.21", "O105": "H107 1.00, H106 1.22, W100 1.98", "H106": "F104 1.12, O105 1.22"}, "bader_charges_e": {"W100": 3.29, "F104": -0.7, "O105": -1.25, "H106": 0.71}, "gap_eV": {"r²SCAN+rVV10": 3.69, "HSE06-D3(BJ)": 4.89}, "dipole_e_Å": -0.44}, {"state": "the path's end", "is": "a minimum", "energy_eV": -0.39, "lengths_Å": {"H106–F104": 0.95, "W100–O105": 1.88, "O105–H106": 1.65, "W100–F104": 3.95}, "stiff_vibrations_per_cm": [2931, 3382], "bonded_neighbours_Å": {"W100": "F102 1.84, F101 1.88, F103 1.90, O99 1.87, O105 1.88, O92 1.90", "F104": "H106 0.95", "O105": "H107 1.01, W100 1.88", "H106": "F104 0.95"}, "bader_charges_e": {"W100": 3.29, "F104": -0.79, "O105": -1.18, "H106": 0.78}, "gap_eV": {"r²SCAN+rVV10": 3.49, "HSE06-D3(BJ)": 4.71}, "dipole_e_Å": -0.69}, {"state": "the surface after the step", "is": "a minimum", "lengths_Å": {"W100–O105": 1.84}, "stiff_vibrations_per_cm": [3144], "bonded_neighbours_Å": {"W100": "O105 1.84, O99 1.89, O92 1.92, F102 1.84, F101 1.89, F103 1.91", "O105": "H107 1.00, W100 1.84"}, "bader_charges_e": {"W100": 3.28, "O105": -1.12}, "gap_eV": {"r²SCAN+rVV10": 3.86, "HSE06-D3(BJ)": 5.07}, "band_edges_from_the_vacuum_eV": {"r²SCAN+rVV10": {"highest_filled": -8.31, "lowest_empty": -4.46}, "HSE06-D3(BJ)": {"highest_filled": -9.26, "lowest_empty": -4.2}}, "dipole_e_Å": -0.49}, {"state": "the leaving gas", "is": "a molecule of HF", "lengths_Å": {"H106–F104": 0.92}, "stiff_vibrations_per_cm": [4048], "bonded_neighbours_Å": {"F104": "H106 0.92", "H106": "F104 0.92"}, "bader_charges_e": {"F104": -0.77, "H106": 0.77}, "homo_lumo_gap_eV": {"r²SCAN+rVV10": 9.72, "HSE06-D3(BJ)": 10.73}}]}, "structures": {"about": "Positions in Å of the reacting groups and the atoms that hold them, with the vacuum along +z. The slab is periodic in its plane, so two bonded atoms may be printed a cell apart. The minima and saddles are r²SCAN+rVV10's.", "the path's start": "O92 11.18 1.42 15.77; O99 11.79 5.11 16.04; W100 11.66 3.24 16.08; F101 12.37 3.30 14.34; F102 13.46 2.78 16.26; F103 10.10 3.62 14.96; F104 11.99 3.20 17.94; O105 9.82 3.33 17.24; H106 9.91 3.00 18.15; H107 8.94 3.05 16.83", "the saddle": "O92 11.16 1.42 15.76; O99 11.68 5.13 16.04; W100 11.48 3.26 16.18; F101 12.45 3.26 14.57; F102 13.11 2.73 16.86; F103 10.05 3.61 14.93; F104 11.59 3.89 18.29; O105 9.87 3.08 17.31; H106 10.51 3.59 18.21; H107 8.94 2.95 16.95", "the path's end": "O92 11.06 1.47 15.77; O99 11.53 5.18 16.01; W100 11.31 3.32 16.11; F101 12.64 3.20 14.80; F102 12.50 3.13 17.49; F103 10.00 3.64 14.76; F104 8.79 5.49 18.25; O105 9.86 3.34 17.31; H106 9.30 4.70 18.06; H107 8.96 3.00 16.98"}, "run_times": ["search for the lowest product with the learned potential PET-MAD and D3(BJ), 3 runs (106 to 108 atoms): 357 to 466 s each on 16 vCPUs (Intel Xeon).", "first guesses at the step's saddles with the learned potential PET-MAD and D3(BJ), 3 runs (106 to 108 atoms): 311 to 792 s each on 16 vCPUs (AMD EPYC, Intel Xeon).", "relaxations with a learned potential, and not DFT, 4 runs (104 to 107 atoms): 25 to 49 s each on one shared H100.", "checks of the proposed structures with the learned potential PET-MAD and D3(BJ), 4 runs (106 to 108 atoms): 48 to 278 s each on 8 vCPUs (AMD EPYC).", "search for the step's paths with the learned potential PET-MAD and D3(BJ) (107 atoms): 10,133 s on 16 vCPUs (AMD EPYC).", "searches for saddles and their ends with a learned potential, and not DFT, 3 runs (107 atoms): 28 to 330 s each on one shared H100.", "single points of a molecule or a capped cluster in HSE06-D3(BJ), ωB97M-V, r²SCAN+rVV10, in a triple-zeta basis, in PySCF, 7 runs (2 to 12 atoms): 7 to 126 s each on 8 vCPUs (AMD EPYC)."]}